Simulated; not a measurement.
{"series": "Core levels after a step on amorphous SiO₂ with 4.1 OH per nm²: HfCl₄ loses one Cl after another, the first as it arrives from the gas", "what_changes": "the number of ligands already lost", "about": "These values are gathered from the members' own records, and the series may have further members that aren't given here. A pair of members is compared in the methods that have both. The methods disagree on it if two put it in opposite orders, each by more than any stated margin, and it's otherwise too close to tell if one is within that margin. Signs are counted likewise. A percentage is null where the mean size is within the margin. Agreement between methods doesn't show that they're right.", "quantities": [{"quantity": "Hf 4f7/2 binding energy from the clean face's vacuum level, in eV", "methods_and_checks": ["Plane-wave PAW DFT in VASP 6.6.1, as the difference of total energies with and without a core hole, corrected on a surface for the hole's periodic images. Each functional takes the same structure, which r²SCAN+rVV10 in our DFT code relaxed, mostly from a learned potential's proposal. Each element's binding energies are tied to one measured line, so the functionals' agreement on their size shows little, and it's their changes between members that test them. The runs have a frozen core, and on our test molecules r²SCAN's 2p shifts of Al, Si, P and S were on average 6 to 7% larger than all-electron PySCF's, by up to 0.6 eV, and some metals' were off by as large a share or more. A small shift whose initial- and final-state parts nearly cancel can be off by a larger one. A member with unlike atoms of an element gives the sort that its note names. Unless the quantity names an element, that atom can be of another element from one member to the next, as the one that binds comes first. Outside metals each face has its own zero, its vacuum level, so a change of binding energy between faces includes that of their potentials, and spectra wouldn't show it as it stands. Members can differ in their site and coverage, and their own records have the known errors."], "members": [{"member": "0", "note": "4f7/2 of Hf in Cl3Hf, bonded to 3 Cl, and to 2 O of the surface; its sort is unchecked against measurements", "r²SCAN": 23.21, "HSE06": 23.23, "PBEsol": 22.79}, {"member": "1", "note": "4f7/2 of Hf in Cl2Hf, bonded to 2 Cl, and to 2 O of the surface; its sort is unchecked against measurements", "r²SCAN": 23.32, "HSE06": 23.34, "PBEsol": 22.93}, {"member": "2", "note": "4f7/2 of Hf in ClHf, bonded to Cl, and to 3 O of the surface; its sort is unchecked against measurements", "r²SCAN": 23.24, "HSE06": 23.28, "PBEsol": 22.86}], "agreement": {"margin": 0.1, "all methods": {"on_each_member's_sign": {"agree": 3, "disagree": 0}, "on_each_pair's_order": {"agree": 1, "disagree": 0, "too_close_to_tell": 2}}, "HSE06 against r²SCAN": {"on_each_member's_sign": {"agree": 3, "disagree": 0}, "on_each_pair's_order": {"agree": 1, "disagree": 0, "too_close_to_tell": 2}, "mean_difference": 0.0267, "mean_absolute_difference_as_percent_of_the_mean_size": 0.1, "mean_absolute_difference_in_changes_between_members_as_percent_of_their_mean_size": null}, "PBEsol against r²SCAN": {"on_each_member's_sign": {"agree": 3, "disagree": 0}, "on_each_pair's_order": {"agree": 1, "disagree": 0, "too_close_to_tell": 2}, "mean_difference": -0.397, "mean_absolute_difference_as_percent_of_the_mean_size": 1.7, "mean_absolute_difference_in_changes_between_members_as_percent_of_their_mean_size": null}}}, {"quantity": "Cl 2p3/2 binding energy from the clean face's vacuum level, in eV", "methods_and_checks": ["Plane-wave PAW DFT in VASP 6.6.1, as the difference of total energies with and without a core hole, corrected on a surface for the hole's periodic images. Each functional takes the same structure, which r²SCAN+rVV10 in our DFT code relaxed, mostly from a learned potential's proposal. Each element's binding energies are tied to one measured line, so the functionals' agreement on their size shows little, and it's their changes between members that test them. The runs have a frozen core, and on our test molecules r²SCAN's 2p shifts of Al, Si, P and S were on average 6 to 7% larger than all-electron PySCF's, by up to 0.6 eV, and some metals' were off by as large a share or more. A small shift whose initial- and final-state parts nearly cancel can be off by a larger one. A member with unlike atoms of an element gives the sort that its note names. Unless the quantity names an element, that atom can be of another element from one member to the next, as the one that binds comes first. Outside metals each face has its own zero, its vacuum level, so a change of binding energy between faces includes that of their potentials, and spectra wouldn't show it as it stands. Members can differ in their site and coverage, and their own records have the known errors."], "members": [{"member": "0", "note": "2p3/2 of Cl in Cl3Hf, bonded to Hf; its sort is unchecked against measurements", "r²SCAN": 204.91, "HSE06": 204.94, "PBEsol": 204.91}, {"member": "1", "note": "2p3/2 of Cl in Cl2Hf, bonded to Hf; its sort is unchecked against measurements", "r²SCAN": 205.36, "HSE06": 205.4, "PBEsol": 205.34}, {"member": "2", "note": "2p3/2 of Cl in ClHf, bonded to Hf; its sort is unchecked against measurements", "r²SCAN": 205.25, "HSE06": 205.31, "PBEsol": 205.24}], "agreement": {"margin": 0.1, "all methods": {"on_each_member's_sign": {"agree": 3, "disagree": 0}, "on_each_pair's_order": {"agree": 2, "disagree": 0, "too_close_to_tell": 1}}, "HSE06 against r²SCAN": {"on_each_member's_sign": {"agree": 3, "disagree": 0}, "on_each_pair's_order": {"agree": 2, "disagree": 0, "too_close_to_tell": 1}, "mean_difference": 0.0433, "mean_absolute_difference_as_percent_of_the_mean_size": 0.0, "mean_absolute_difference_in_changes_between_members_as_percent_of_their_mean_size": 6.7}, "PBEsol against r²SCAN": {"on_each_member's_sign": {"agree": 3, "disagree": 0}, "on_each_pair's_order": {"agree": 2, "disagree": 0, "too_close_to_tell": 1}, "mean_difference": -0.01, "mean_absolute_difference_as_percent_of_the_mean_size": 0.0, "mean_absolute_difference_in_changes_between_members_as_percent_of_their_mean_size": 4.4}}}, {"quantity": "shift from the substrate's own line, of a surface atom that the species has changed, in eV", "methods_and_checks": ["Plane-wave PAW DFT in VASP 6.6.1, as the difference of total energies with and without a core hole, corrected on a surface for the hole's periodic images. Each functional takes the same structure, which r²SCAN+rVV10 in our DFT code relaxed, mostly from a learned potential's proposal. Each element's binding energies are tied to one measured line, so the functionals' agreement on their size shows little, and it's their changes between members that test them. The runs have a frozen core, and on our test molecules r²SCAN's 2p shifts of Al, Si, P and S were on average 6 to 7% larger than all-electron PySCF's, by up to 0.6 eV, and some metals' were off by as large a share or more. A small shift whose initial- and final-state parts nearly cancel can be off by a larger one. A member with unlike atoms of an element gives the sort that its note names. Unless the quantity names an element, that atom can be of another element from one member to the next, as the one that binds comes first. Outside metals each face has its own zero, its vacuum level, so a change of binding energy between faces includes that of their potentials, and spectra wouldn't show it as it stands. Members can differ in their site and coverage, and their own records have the known errors."], "members": [{"member": "0", "note": "1s of surface O bonded to Si, and to Hf of the species; its sort is unchecked against measurements", "r²SCAN": -1.11, "HSE06": -1.07, "PBEsol": -1.0}, {"member": "1", "note": "1s of surface O bonded to Si, and to Hf of the species; its sort is unchecked against measurements", "r²SCAN": -0.62, "HSE06": -0.59, "PBEsol": -0.55}, {"member": "2", "note": "1s of surface O bonded to Si, and to Hf of the species; its sort is unchecked against measurements", "r²SCAN": -0.77, "HSE06": -0.73, "PBEsol": -0.71}], "agreement": {"margin": 0.1, "all methods": {"on_each_member's_sign": {"agree": 3, "disagree": 0}, "on_each_pair's_order": {"agree": 3, "disagree": 0}}, "HSE06 against r²SCAN": {"on_each_member's_sign": {"agree": 3, "disagree": 0}, "on_each_pair's_order": {"agree": 3, "disagree": 0}, "mean_difference": 0.0367, "mean_absolute_difference_as_percent_of_the_mean_size": 4.4, "mean_absolute_difference_in_changes_between_members_as_percent_of_their_mean_size": 2.0}, "PBEsol against r²SCAN": {"on_each_member's_sign": {"agree": 3, "disagree": 0}, "on_each_pair's_order": {"agree": 3, "disagree": 0}, "mean_difference": 0.08, "mean_absolute_difference_as_percent_of_the_mean_size": 9.6, "mean_absolute_difference_in_changes_between_members_as_percent_of_their_mean_size": 10.2}}}]}